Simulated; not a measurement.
{"formula": "CoIn4", "space_group": "Im-3m", "property": "electric field gradients and quadrupole couplings", "method": {"name": "r²SCAN", "program": "dft", "known_error": "In our tests on 74 crystals, none a known magnet or with a U, 83 quadrupole couplings lay typically 10% from the measured ones, but small ones can be far off, and in four salts with nearly degenerate d orbitals Fe's Mössbauer splittings were mostly 1.6 to 3 times too large."}, "notes": ["The gradients are for atoms at rest. Vzz is the tensor's principal value of largest size. A coupling is the size of eQVzz/h, for the isotope's tabulated quadrupole moment Q (Stone, IAEA, INDC(NDS)-0833, 2021).", "Spin–orbit coupling is left out, which can move the gradients at and beside In. In our tests it moved some heavy elements' by next to nothing, and Bi's in Bi₂Se₃ by over half.", "The gradients are those of the magnetic state, whose order, uneven filling of the orbitals or slight distortion can give a site a gradient or an asymmetry that the structure's symmetry forbids. Where it makes a site's atoms differ, the largest is given. An NQR line leaves out the hyperfine field of that order, which would split it.", "The remaining notes are on the crystal's structure and ground state.", "r²SCAN puts the magnetic metals Cr, Fe and Co too low in energy beside many of their compounds, so one that has been made can seem unstable, most of all where that element is among its competing phases.", "r²SCAN can give a metal moments that are too large, or that the real one lacks, and can choose the wrong order."], "values": {"sites": {"Co": {"Vzz_1e21_V_per_m2": 0.0}, "In": {"Vzz_1e21_V_per_m2": -19.9, "asymmetry": 0.0, "Vzz_axis": "along ⟨111⟩ (towards a neighbouring Co)", "isotope": "115In", "quadrupole_coupling_size_MHz": 371, "highest_NQR_line_MHz": 61.9}}}, "structure": {"cell": {"a": 6.123}, "sites": [["Co", "2a", 0, 0, 0], ["In", "8c", 0.25, 0.25, 0.25]], "relaxed_in": "r²SCAN", "starting_structure": "a calculated one from the Alexandria database"}, "ground_state": {"method": "r²SCAN", "program": "dft", "energy_above_hull_meV_per_atom": 16, "magnetic_order": "ferromagnetic"}, "notes_on_the_results": {"notes": ["By Löwdin's projections, In's p orbital along the axis of Vzz holds 0.80 electrons, and the two across it 0.60 each on average. These counts move charge from anions to cations, so they compare only between sites with like neighbours, and to about 0.03 electron. They can explain a change of tens of percent in a gradient, but no smaller one."]}, "run_times": {"this_property": ["r²SCAN single point with electric field gradients (5 atoms, 16×16×16 k-mesh, spin-polarised): 12 s on 16 vCPUs (AMD EPYC).", "r²SCAN single point with electric field gradients (5 atoms, 12×12×12 k-mesh, spin-polarised): 27 s on 4 vCPUs (AMD EPYC).", "r²SCAN single point (5 atoms, 10×10×10 k-mesh, spin-polarised): 17 s on 4 vCPUs (AMD EPYC).", "Together these used 6.1 vCPU-minutes."]}}